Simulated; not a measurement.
{"formula": "Ti4Co2In5", "space_group": "P2/m", "property": "Bader charges", "method": {"name": "r²SCAN, with Bader's analysis of the density", "program": "our DFT code", "known_error": "In our tests on over 100 crystals, our DFT code's and VASP's mean charges of an element differed by 0.01 e in the median, and by about 0.3 e at most, in perchlorates, where our DFT code's match a calculation with all the electrons."}, "notes": ["Sites are numbered by element in the order of the structure's list, and are given only where an element's atoms differ by 0.05 e or more.", "A Bader charge is not an oxidation state: in a salt it's usually smaller, and in an alloy it also counts how the atoms share the space.", "Our own script averages the atoms' charges, and gives any maximum of the density on a bond between two like atoms of a non-metal or metalloid to those atoms.", "Electrons between the atoms, as in an electride, count as an atom's unless the density has a maximum there.", "The remaining notes are on the crystal's structure and ground state.", "r²SCAN puts the magnetic metals Cr, Fe and Co too low in energy beside many of their compounds, so one that has been made can seem unstable, most of all where that element is among its competing phases.", "r²SCAN can give a metal moments that are too large, or that the real one lacks, and can choose the wrong order."], "structure": {"cell": {"a": 7.306, "b": 3.067, "c": 8.845, "beta": 95.15}, "sites": [["Ti", "2m", 0.3092, 0, 0.1609], ["Ti", "2m", 0.3074, 0, 0.563], ["Co", "2n", 0.4214, 0.5, 0.3671], ["In", "1b", 0, 0.5, 0], ["In", "2n", 0.038, 0.5, 0.3369], ["In", "2n", 0.3505, 0.5, 0.8608]], "relaxed_in": "r²SCAN", "starting_structure": "a calculated one, made by putting other elements into a structure from the Materials Project or the Crystallography Open Database and relaxing it with the learned potential PET-OMat"}, "values": {"mean_charges_e": {"Ti": 1.21, "Co": -1.29, "In": -0.45}, "charges_of_unlike_sites_e": {"Ti1": 1.17, "Ti2": 1.26}, "mean_basin_volumes_Å3": {"Ti": 11.7, "Co": 16.5, "In": 23.6}}, "ground_state": {"method": "r²SCAN", "program": "our DFT code", "energy_above_hull_meV_per_atom": 15, "magnetic_order": "antiferromagnetic"}, "run_times": {"this_property": ["Our DFT code, r²SCAN single point with Bader charges (11 atoms, 440 k-points, spin-polarised): 3.1 min on 16 vCPUs (AMD EPYC)."]}}